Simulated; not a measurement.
{"formula": "CsF", "space_group": "Fm-3m", "property": "relaxed structure and ground state", "method": {"name": "rev-vdW-DF2", "program": "VASP 6.6.1", "in_general": "The crystal is relaxed with density functional theory in VASP, a plane-wave PAW code, using rev-vdW-DF2, a nonlocal van der Waals functional, with spin. DFT starts from a learned potential's guess (PET-MAD or PET-OMat) where that lies near the starting structure, and from the starting structure too where the guess goes far. A few collinear magnetic orders are tried wherever a moment survives, and the relaxation keeps the starting symmetry unless such an order lowers it. All this is at 0 K, for perfectly ordered crystals, without zero-point energy, spin–orbit coupling or a Hubbard U. VASP gives the energies, forces and stresses, and our own optimiser moves the atoms and the cell, with the stress corrected for the finite cutoff."}, "structure": {"cell": {"a": 6.002}, "sites": [["Cs", "4a", 0, 0, 0], ["F", "4b", 0.5, 0.5, 0.5]], "relaxed_in": "rev-vdW-DF2", "starting_structure": "a measured one from the Crystallography Open Database", "before_relaxation": {"space_group": "Fm-3m", "cell": {"a": 6.008}, "sites": [["Cs", "4a", 0, 0, 0], ["F", "4b", 0.5, 0.5, 0.5]]}}, "values": {"volume_Å3_per_atom": 27.02, "density_g_per_cm3": 4.67, "formation_energy_eV_per_atom": -2.785, "band_gap_eV": 5.34, "least_direct_gap_eV": 5.68, "magnetic_order": "none"}, "measured": ["Measured at an unlisted temperature: a = 6.008 Å (Wyckoff, Crystal Structures, volume 1, 1963; COD 9008621). The relaxed volume is 0.3% smaller."], "notes_on_the_results": {"notes": ["Relaxed CsF: space group Fm-3m, 2 atoms in the primitive cell, 27.02 Å³ per atom, 4.67 g/cm³", "Neighbours: Cs has 6 F at 3.00 Å [CsF₆ octahedron]. F has 6 Cs at 3.00 Å.", "Formation energy: −2.785 eV per atom, from bcc Cs (space group Im-3m) and F₂ molecules.", "Magnetism: no moments survive from a start with parallel spins.", "Band gap (rev-vdW-DF2): 5.34 eV, indirect, from X to Γ. The least direct gap is 5.68 eV, at X."]}, "run_times": {"this_calculation": ["VASP, rev-vdW-DF2 single point, 2 runs (2 atoms): 14 s (7×7×7 k-mesh) and 15 s (5×5×5 k-mesh, spin-polarised, light settings) on 16 vCPUs.", "The learned potential PET-OMat, finite-difference Hessian to precondition DFT's relaxation (2 atoms): 11 s on 4 vCPUs (AMD EPYC).", "VASP, rev-vdW-DF2 relaxation (2 atoms, 5×5×5 k-mesh, 2 steps): 24 s on 16 vCPUs (Intel Xeon).", "VASP, rev-vdW-DF2 single point with band energies (2 atoms, 6×6×6 k-mesh, bands at 52 k-points): 27 s on 16 vCPUs (Intel Xeon).", "Together these used 22 vCPU-minutes."]}}